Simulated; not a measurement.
{"step": "Ir(C2H4)2* → Ir(C2H4)* + C2H4*", "face": "Ir(111)", "about": "Part of a network of reactions for the thermal atomic layer deposition of Ir on itself. The slab was cut from the crystal at rev-vdW-DF2's lattice (a = 3.859 Å), and is 11.1 Å thick, with its lowest 67% of atoms held. In rev-vdW-DF2's tests of this slab with Cl, CO and an adatom, a finer k-mesh than the energies' moved an energy of adsorption by up to 0.02 eV (1.0%), a wider cell (where the site was the same) by 0.05 eV (2.3%), and more held layers by 0.06 eV (2.9%), where the percentages are of those energies' mean size.", "method": "Plane-wave PAW DFT in our DFT code. rev-vdW-DF2 made the structures and vibrations, from starts that learned potentials proposed, and r²SCAN+rVV10, optB88-vdW and RPBE are single points on those structures. optB88-vdW is close kin to rev-vdW-DF2, so their agreement shows little, and RPBE has no dispersion, so it binds large fragments too weakly. A star marks what is adsorbed. Each fragment is alone in its cell on a clean face, where a film that grows is crowded and rough. Energies are electronic, with no zero-point energy unless they say so. The slab is Ir96, with its lowest 64 atoms held, in a cell of 1.03 nm² by 30 Å, with a dipole correction. Its k-mesh is 2×2 shifted for structures and 3×3 shifted for energies, which are extrapolated from a Gaussian smearing of 0.2 eV. Each energy had a search for lower electronic states. rev-vdW-DF2's also tested for a magnet, and the other methods have spin only where it found one. Wavenumbers are with the slab held still, so by the reduced mass the stretch of a bond to one of its atoms is too low, by up to about half where that atom is much the lighter. Reactants and products are each at their lowest found, and apart, from runs that aren't among those timed here. Atoms count as bonded within 1.22 times the sum of their covalent radii plus 0.1 Å, and hollows of different stacking aren't told apart.", "search": "The learned potential PET-MAD began 32 scans, and refined the lowest, which it also tried at 24 other places. Another learned potential climbed from 32 copies of the lowest tops. DFT tried 3 of the lowest paths, and a lower one may exist. Moves between sites and conformers are taken to be faster than the step. One calculator jumped between all these structures, which is the likely cause of any warning on its trajectory's energy.", "known_errors": ["Against 15 barriers of small molecules on Ru, Rh, Ir and NiAl, derived from measurements (three are those of functionals that match molecular beams, one of them RPBE), the mean absolute error was 0.41 eV (46% of the mean size) in rev-vdW-DF2, 0.50 (55%) in r²SCAN+rVV10, 0.35 (39%) in optB88-vdW and 0.16 (18%) in RPBE. On average rev-vdW-DF2 put the 7 from the gas 0.56 eV (77%) too low, the 5 splittings on the surface 0.29 eV (31%) too low and the 3 recombinations 0.28 eV (22%) too high. In rev-vdW-DF2, 29 differences between them of over 0.2 eV (0.87 on average) were 58% off, and 86% had the right sign. So rev-vdW-DF2 missed our pass mark (0.2 eV and 25%, with differences under 50% off and 85% right in sign). RPBE met it. Trends between faces are barely tested. No measured case had a halogen, a precursor or a large ligand, or was on Mo or a silicide.", "In all 26 whole reactions that were checked against tabulated enthalpies (of metal halides, carbonyls and RuO₄), all four methods put the way from the gaseous precursor to the film too far uphill, by a mean 1.6 to 1.9 eV a molecule (47% to 57% of the mean size). Their spread doesn't show this error, and how it's shared among the steps is unknown.", "A random 162 steps were searched again on PET-MAD alone, about three times as hard and from another seed. In rev-vdW-DF2 its top was over 0.1 eV lower (about 14% of a typical barrier) in 24, and that much higher in 11. Only 10 of the lower ones were converged saddles that lead to the products, and those were at most 0.5 eV lower.", "As a test of the program alone, VASP made r²SCAN+rVV10 single points on the same structures for 1099 steps of smaller fragments without spin. Its barriers differed from our DFT code's by a mean 0.004 eV (0.6% of their mean size), and by at most 0.03."], "outcome": "The top is a saddle that was converged on DFT's forces, with a negative curvature along its mode. DFT relaxations from its two sides gave the structures before and after it. Those could stop at 0.05 eV/Å, so either may be a shelf and no true minimum.", "top_above_the_reactants_eV": {"rev-vdW-DF2": 0.26, "r²SCAN+rVV10": 0.28, "optB88-vdW": 0.27, "RPBE": 0.32, "range": "0.06 eV, 21% of their mean size (0.02 eV without RPBE)"}, "reaction_energy_eV": {"rev-vdW-DF2": -0.24, "r²SCAN+rVV10": -0.21, "optB88-vdW": -0.24, "RPBE": -0.31, "range": "0.10 eV, 40% of their mean size (0.03 eV without RPBE)", "signs": "agree"}, "rates": {"about": "By transition-state theory, at kT/h over the highest in free energy of the top and the two sides, with no tunnelling, diffusion or count of equivalent paths. Where two fragments meet, a constant is per site, and is to be multiplied by both coverages. The adsorbate's atoms vibrate harmonically on a rigid slab, with imaginary modes and those under 50 cm⁻¹ raised to that, which understates the entropy of what is loosely bound.", "°C": [200, 300, 400], "forward": {"rev-vdW-DF2_zero_point_change_to_the_top_eV": -0.06, "rev-vdW-DF2_prefactor_over_the_top_at_300_°C_per_s": "1.5e+12", "log10_rate_constant_per_s": {"rev-vdW-DF2": [10.0, 10.4, 10.7], "r²SCAN+rVV10": [9.7, 10.2, 10.5], "optB88-vdW": [9.8, 10.3, 10.6], "RPBE": [9.4, 9.9, 10.2], "range": [0.6, 0.5, 0.5], "range_without_RPBE": [0.3, 0.2, 0.2]}}, "backward": {"rev-vdW-DF2_zero_point_change_to_the_top_eV": -0.05, "rev-vdW-DF2_prefactor_over_the_top_at_300_°C_per_s": "2.0e+12", "log10_rate_constant_per_s": {"rev-vdW-DF2": [7.5, 8.3, 8.9], "r²SCAN+rVV10": [7.6, 8.4, 9.0], "optB88-vdW": [7.3, 8.2, 8.8], "RPBE": [6.2, 7.2, 8.0], "range": [1.4, 1.2, 1.0], "range_without_RPBE": [0.3, 0.2, 0.2]}}}, "in_rev-vdW-DF2": {"apart": {"Ir(C2H4)2*": "Ir to 3 Ir; C to 1 Ir", "Ir(C2H4)*": "Ir to 3 Ir", "C2H4*": "C to 1 Ir (×2)"}, "along_the_path": {"before": {"eV_against_the_top_on_the_structures_mesh": -0.15, "parting_Ir1–C5_Å": 2.47, "bonded": "Ir to 3 Ir; C to 1 Ir (×2)"}, "top": {"eV_against_the_top_on_the_structures_mesh": 0.0, "parting_Ir1–C5_Å": 2.86, "bonded": "Ir to 3 Ir; C to 1 Ir (×2)"}, "after": {"eV_against_the_top_on_the_structures_mesh": -0.37, "parting_Ir1–C5_Å": 3.59, "bonded": "Ir to 3 Ir; C to 1 Ir (×2)"}}, "at_the_top": {"bonds_to_the_slab_Å": {"Ir1–Ir(s)": [2.47, 2.49, 2.93], "C2–Ir(s)": [2.14], "C5–Ir(s)": [2.12]}, "own_bonds_Å": {"C2–C5": 1.5, "C5–H7": 1.14, "Ir1–C8": 2.1, "Ir1–C11": 2.13, "C8–C11": 1.43}, "bader_charge_e": -0.05, "bader_charges_e": {"Ir1": 0.19, "C2": -0.1, "C5": -0.13, "C8": -0.15, "C11": -0.1}, "work_function_eV": {"clean": 5.75, "with_it": 4.67}, "d_band_centre_of_the_bonded_atoms_when_clean_eV": -2.13, "largest_move_of_a_slab_atom_Å": 0.14, "wavenumbers_cm-1": "80i 46 74 82 123 135 140 163 183 418 442 470 486 607 665 711 782 843 917 923 953 967 1013 1055 1151 1174 1180 1301 1384 1400 1455 2410 2947 2979 2997 3013 3013 3068 3095", "structure_Å": "Ir1 0.00 0.00 2.00; C2 -2.90 -2.97 2.18; H3 -2.15 -3.69 2.54; H4 -3.84 -3.09 2.72; C5 -2.40 -1.55 2.16; H6 -3.12 -0.82 2.55; H7 -1.42 -1.42 2.74; C8 0.46 0.24 4.05; H9 -0.37 0.74 4.56; H10 0.76 -0.72 4.49; C11 1.39 0.99 3.28; H12 2.41 0.62 3.14; H13 1.29 2.08 3.20; Ir(s) -1.98 -1.08 0.14; Ir(s) 0.87 -1.18 0.02; Ir(s) -0.63 1.39 0.03; Ir(s) -3.30 -3.44 0.13"}}, "run_times": ["a search for a fragment's poses with the learned potential PET-MAD (109 atoms): 816 s on 16 vCPUs (AMD EPYC).", "a search for a step's saddles with the learned potential PET-MAD (109 atoms): 1,739 s on 16 vCPUs (AMD EPYC).", "rev-vdW-DF2 search for a saddle and its ends in our DFT code, with the learned potential PET-MAD choosing the steps, 2 runs (109 atoms): 913 to 1,558 s each on 16 vCPUs (AMD EPYC).", "rev-vdW-DF2 relaxation of a slab in our DFT code (96 atoms): 58 s on 16 vCPUs (AMD EPYC).", "rev-vdW-DF2 single point on a slab in our DFT code, with a search for lower electronic states, 3 runs (96 to 109 atoms): 37 to 832 s each on 16 vCPUs (AMD EPYC).", "r²SCAN+rVV10 single point on a slab in our DFT code, with a search for lower electronic states, 2 runs (96 to 109 atoms): 276 to 468 s each on 16 vCPUs (AMD EPYC).", "optB88-vdW single point on a slab in our DFT code, with a search for lower electronic states, 2 runs (96 to 109 atoms): 70 to 147 s each on 16 vCPUs (AMD EPYC, Intel Xeon).", "RPBE single point on a slab in our DFT code, with a search for lower electronic states, 2 runs (96 to 109 atoms): 52 to 97 s each on 16 vCPUs (AMD EPYC).", "searches for saddles and their ends with a learned potential, and not DFT (109 atoms): 22 s on one shared H100.", "rev-vdW-DF2 force constants of an adsorbate by finite differences in our DFT code, 3 runs (109 atoms): 864 to 1,205 s each on 16 vCPUs (AMD EPYC)."]}